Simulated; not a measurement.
{"formula": "Cu2ScInO4", "space_group": "P-3m1", "property": "point defect", "of": {"defect": "In vacancy"}, "method": {"name": "r²SCAN supercell at one k-point, searched from several starting structures in PBEsol, corrected for its size, and set against HSE06's band edges", "program": "VASP 6.6.1, with our DFT code for the band edges and the permittivity, and pydefect 0.10.1 for the correction", "known_error": "This sort of defect wasn't checked systematically, but donors' levels deeper than 0.1 eV were 0.4 eV from measured ones on average, and anion vacancies' 0.6 eV, and localised holes were up to 0.8 eV too deep; formation energies were 0.5 eV off for Schottky and Frenkel pairs, nearly all in halides, and a like calculation of neutral oxygen vacancies was 0.8 eV off."}, "notes": ["Charges from +1 to −3 were calculated, in a supercell of 72 atoms whose images lie 9.8 Å apart. There, at one mean-value k-point, away from Γ, VASP relaxed 30 defect structures with PBEsol, and then, with r²SCAN, the best at each charge that the defect held. A relaxation stops, often at its first step in the second functional, once it is predicted to gain under 4 meV more in the first or 8 meV in the second, and that gain is counted. One that runs out of steps may have up to 50 meV left. The size correction (after Kumagai and Oba) uses a static permittivity of 7.3 to 12.2 by axis.", "At a charge of −1 or above, the vacancy's holes can bond the anions around it in many ways. So further starting structures brought those anions together, or moved one towards the empty site. The most promising new structures, if any, were also relaxed in r²SCAN, and count where it finds them clearly lower. A still lower one isn't ruled out.", "O₂ is taken as no richer than at 1000 K and 1 bar, and all else is at 0 K.", "The remaining notes are on the crystal's structure and ground state.", "r²SCAN binds monovalent Cu in oxides too weakly against divalent Cu and the metal, by about 0.1 eV for each Cu atom in our test against measurement. So it makes Cu₂O unstable against CuO and Cu, though the real one is stable.", "r²SCAN puts Cu's and Ag's filled d levels too high, so such a compound's gap is typically 0.8 to 1.5 eV too narrow, and can close."], "caution": "Some of these results are doubtful; see the notes after them.", "values": {"host_band_gap_eV": 2.11, "stable_charges": [-1, -2, -3], "further_charges_may_be_stable": true, "transition_levels": [{"charges": "-1/-2", "above_valence_band_eV": null, "below_conduction_band_eV": null}, {"charges": "-2/-3", "above_valence_band_eV": 1.14, "below_conduction_band_eV": 0.97, "kind": "hole localised at the defect"}], "formation_energy_with_fermi_level_at_valence_band_top_eV": {"-1": null, "-2": 5.97, "-3": 7.11}, "formation_energy_with_fermi_level_in_mid_gap_eV": 3.86, "growth_for_these_energies": {"favours_the_defect": "most", "chemical_potentials_from_elements_at_0_K_eV": {"In": -2.31}, "in_equilibrium_with": ["the phases into which the crystal would decompose, in its place", "elemental Cu", "solid CuO from the Materials Project", "solid In₂O₃ from the Materials Project"]}, "unpaired_electrons": {"-2": 1, "-3": 0}, "capture_of_a_carrier": {"charge_before": -2, "captures": "electron", "zero_phonon_line_eV": 0.97, "relaxation_energy_eV": 0.53, "mean_phonon_energy_meV": 63, "huang_rhys_factor": 8.4, "classical_barrier_to_nonradiative_capture_eV": 0.09, "emission_peak_if_radiative_eV": null, "emission_width_at_300_K_eV": null}}, "structure": {"cell": {"a": 3.26, "c": 11.46}, "sites": [["Cu", "2d", "1/3", "2/3", 0.2455], ["Sc", "1a", 0, 0, 0], ["In", "1b", 0, 0, 0.5], ["O", "2d", "1/3", "2/3", 0.0871], ["O", "2d", "1/3", "2/3", 0.4056]], "relaxed_in": "r²SCAN", "starting_structure": "a calculated one from the Open Quantum Materials Database"}, "ground_state": {"method": "r²SCAN", "program": "our DFT code", "energy_above_hull_meV_per_atom": 19, "magnetic_order": "none"}, "notes_on_the_results": {"notes": ["Aligned by the mean electrostatic potential, HSE06's valence-band top lies 0.74 eV below r²SCAN's, and its conduction-band bottom 0.28 eV above r²SCAN's, whose gap is 1.09 eV with the supercell's settings. Unless it is said below, a deep level stays put while those edges move, so its depth changes by that edge's shift.", "The level (−1/−2) isn't given: a further hole may well be held like the one before it, but this method can't show how deeply. At the level (−2/−3) the hole is localised on and around one Cu (one with 2 O neighbours). Its energy is taken from the orbital that it empties, in the distorted cell with that orbital filled, since r²SCAN would spread it out, and moves with the valence-band top from r²SCAN to HSE06. It isn't known whether the defect can turn positive.", "At a charge of −3, its 6 nearest O (at first 2.17 Å away) move about 0.25 Å outwards. At a charge of −2 the defect has the localised hole. 60% of its orbital is on one Cu, with 26% on one O nearby. The Cu's 2 bonds to O, of 1.78 to 1.82 Å, shorten by between 0.02 and 0.05 Å. The Cu moves 0.20 Å relative to those neighbours.", "These energies put the crystal 19 meV per atom above its competing phases of other formulas, which is within the functional's error, so it is taken as level with them, which narrows the chemical potentials' range or fixes them.", "At a charge of −2 the defect can capture an electron from the conduction-band bottom, which frees 0.97 eV. The atoms then move, by 2.5 amu^½ Å in mass-weighted distance, and give 0.53 eV to phonons, so the emission peaks at 0.44 eV. Of that relaxation, 0.25 eV is the correction for the cell's size, mostly for the ions' polarisation beyond it. The motion and its forces are only those within the cell. By the forces that set off that motion, the phonons' mean energy is 63 meV, and so the Huang–Rhys factor is 8.4. That makes the band 0.43 eV wide at half its height in the cold, and 0.47 eV at 300 K. The two states' parabolas cross 0.09 eV up, which is the classical barrier to capture without light. Any error in HSE06's gap passes into these energies. Stiff modes rule the phonons' mean energy, so the Huang–Rhys factor is a lower bound. By these energies so much of what the capture frees goes to phonons that it would hardly give light, so its peak and width are only for information. In our tests in GaN, this method's emission peaks were 0.15 to 0.9 eV too low.", "These further numbers aren't settled. States at a charge of 0, −1 and −2 aren't counted, since some of the charge is in a band. If they are counted, then by r²SCAN's own states, at +1, 0, −1, −2 and −3, without the trapped one, (0/−1) lies 0.14 eV above the valence-band top, (−1/−2) lies 0.40 eV above the valence-band top and (−2/−3) lies 0.66 eV above the valence-band top. A carrier in a wide orbital is counted from its band edge there, and moves with it from r²SCAN to HSE06. The energy of so spread a hole depends on the cell. At its one k-point, the perfect crystal's highest filled level lies 0.04 eV below the valence-band top.", "Whether a charge more positive than −1 is stable isn't known, since that turns on an energy that this method can't give.", "These numbers aren't settled, and are only for information. With the Fermi level at the valence-band top, the formation energy came out at 5.49 eV or less at a charge of 0 and 5.72 eV or less at −1. A bound isn't a run's energy, but that of the next charge with a weakly bound carrier added.", "The size correction reaches 2.7 eV, so the energy at a charge of −3 is less sure."]}, "run_times": {"this_property": ["Our DFT code, r²SCAN single point (8 atoms, 98 k-points): 5 s on 4 vCPUs (Intel Xeon).", "Our DFT code, HSE06 single point with band energies (8 atoms, 192 k-points, bands at 4 k-points): 53 s on 16 vCPUs (Intel Xeon).", "Our DFT code, r²SCAN single point with band energies (8 atoms, 225 k-points, bands at 4 k-points): 4 s on 4 vCPUs (Intel Xeon).", "Our DFT code, r²SCAN DFPT Γ-point phonons, permittivity and Born charges with their ground state (8 atoms, 192 k-points, further k-points of its own for the field's response): 23 s on 16 vCPUs (AMD EPYC).", "pydefect, finite-size charge corrections, 33 runs: 2 to 4 s each on 4 vCPUs, summing to 73 s.", "Its runs, timed or not, include those on the perfect crystal, and any on an element, but not those behind its hull of competing phases."]}}